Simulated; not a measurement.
{"material": "amorphous Sb₂₀Te₈₀", "family": "chalcogenide glasses", "design": {"Ge": 0, "As": 0, "Sb": 20, "Si": 0, "Ga": 0, "chalcogens": {"Te": 100}}, "nominal_atomic_percent": {"Sb": 20, "Te": 80.0}, "method": "One small cell of this glass, which a learned potential quenched from the melt. r²SCAN-D3 in the DFT code relaxed the atoms without spin, in a cell whose volume the potential had set, and HSE06 was run on the result. A gap lies between a cell's highest filled and lowest empty levels at Γ. The gap without tail states leaves about four orbitals per hundred atoms out of each band. The formation energy is from the elements' crystals, with no correction. The quench is many orders of magnitude faster than any real melt's, and the glass has no hydrogen or pores, so a deposited film may be denser or lighter. This composition may crystallise or unmix when it is really melted. In tests r²SCAN-D3 lowered the potential's resting cells by 20 to 75 meV/atom, so the potential's structures are approximate. No glass with Sb and without Ge was compared with measurements. In such selenides this potential has given Sb four Se at 2.72 Å, where measured Ge–Ga–Sb–Se glasses have three at 2.58 Å, so this network may be its artefact.", "check_against_measurements": "None of these values has been checked against measurements.", "atoms_in_the_cell": {"Sb": 16, "Te": 64}, "shows_crystalline_order": false, "formation_energy_ev_per_atom": 0.048, "r2scan_gap_ev": 0.211, "r2scan_gap_without_tail_states_ev": 0.764, "hse06_gap_ev": 0.299, "hse06_gap_without_tail_states_ev": 0.986, "relaxation": {"converged": true, "steps": 19, "energy_change_ev": -3.245, "largest_force_left_ev_per_angstrom": 0.065}, "structure_from_the_learned_potential": {"cubic_cell_side_angstrom": 14.032, "positions_angstrom": {"Sb": [[9.497, 12.428, 5.0], [13.566, 9.961, 13.732], [4.435, 12.522, 13.445], [10.037, 8.189, 5.414], [9.279, 6.186, 12.441], [12.919, 4.287, 0.054], [10.808, 8.816, 9.757], [6.363, 8.844, 13.765], [3.071, 3.029, 10.013], [4.062, 4.308, 7.373], [6.123, 1.706, 4.232], [8.568, 5.386, 2.491], [7.416, 2.626, 8.391], [11.002, 2.339, 3.108], [13.403, 5.497, 10.129], [8.105, 12.623, 11.07]], "Te": [[1.744, 10.982, 7.952], [9.426, 10.078, 3.398], [2.499, 5.545, 11.238], [0.478, 7.623, 8.524], [8.472, 2.65, 5.549], [2.206, 4.475, 13.926], [3.34, 7.27, 8.738], [7.125, 11.618, 13.943], [5.911, 2.322, 11.258], [3.159, 0.798, 2.699], [12.281, 7.16, 12.248], [9.867, 13.718, 2.356], [5.286, 9.25, 2.438], [7.322, 1.13, 1.578], [11.374, 0.493, 13.292], [10.017, 3.763, 0.269], [4.867, 4.76, 4.339], [2.645, 11.517, 5.225], [13.308, 9.681, 2.711], [5.223, 13.446, 10.553], [0.306, 6.206, 5.975], [8.257, 8.414, 10.852], [11.509, 5.336, 4.005], [11.339, 2.682, 7.374], [10.744, 10.577, 13.64], [13.055, 2.079, 11.605], [5.902, 5.171, 1.257], [2.102, 0.234, 5.515], [10.879, 6.024, 8.449], [4.633, 1.455, 0.15], [2.851, 7.989, 2.827], [0.366, 2.871, 8.726], [5.769, 12.055, 7.137], [3.694, 8.252, 6.047], [12.5, 11.957, 5.933], [9.888, 4.159, 10.284], [11.091, 11.667, 11.092], [9.282, 7.719, 1.068], [12.361, 1.091, 5.339], [2.001, 7.654, 0.214], [5.008, 10.59, 9.935], [11.314, 0.285, 8.98], [8.723, 13.615, 8.275], [6.573, 12.783, 4.498], [1.87, 1.764, 12.771], [13.252, 12.45, 3.1], [13.215, 9.137, 5.701], [8.8, 1.104, 12.175], [0.284, 12.668, 0.219], [1.573, 13.686, 8.469], [7.522, 6.777, 4.978], [2.43, 3.893, 3.155], [3.852, 9.489, 12.364], [3.697, 11.994, 2.256], [13.231, 6.343, 2.124], [4.984, 1.537, 7.231], [13.525, 2.145, 1.847], [1.273, 3.419, 5.878], [6.253, 9.274, 6.507], [6.459, 5.316, 8.493], [0.559, 10.237, 10.799], [1.238, 12.909, 11.461], [9.347, 10.03, 7.489], [6.404, 5.276, 12.548]]}}, "structure_relaxed_by_dft": {"cubic_cell_side_angstrom": 14.032, "positions_angstrom": {"Sb": [[9.051, 12.904, 4.821], [13.47, 9.888, 13.74], [4.447, 12.353, 13.378], [9.929, 8.464, 5.379], [9.506, 6.138, 12.614], [13.036, 4.158, 13.84], [10.94, 8.861, 9.767], [6.431, 8.738, 0.134], [3.294, 3.118, 10.323], [4.321, 4.814, 7.311], [6.019, 1.964, 4.363], [8.528, 5.398, 2.537], [7.483, 2.524, 8.273], [11.01, 2.541, 2.861], [13.797, 5.513, 10.227], [7.796, 12.211, 10.919]], "Te": [[1.676, 11.095, 7.962], [8.899, 10.291, 3.536], [2.899, 5.786, 11.386], [0.775, 7.395, 8.283], [8.549, 2.392, 5.534], [2.209, 4.53, 13.92], [3.518, 7.487, 8.924], [7.104, 11.632, 0.123], [6.344, 1.9, 11.376], [3.123, 0.758, 2.504], [12.379, 7.418, 12.137], [9.677, 13.846, 2.096], [5.5, 9.093, 2.796], [7.505, 1.675, 1.782], [11.967, 0.013, 13.242], [10.215, 3.505, 0.286], [5.204, 5.173, 4.475], [2.152, 11.545, 5.243], [12.909, 9.343, 2.686], [5.2, 13.398, 10.402], [13.758, 6.209, 5.803], [8.47, 8.103, 10.843], [11.434, 5.408, 3.991], [11.503, 2.362, 7.869], [10.742, 10.649, 13.652], [13.13, 1.962, 11.718], [5.922, 5.409, 1.124], [1.327, 0.484, 5.637], [11.362, 5.574, 8.527], [4.768, 1.394, 0.277], [2.806, 8.117, 2.812], [0.864, 3.039, 8.876], [5.439, 12.551, 7.028], [3.372, 8.989, 5.729], [12.154, 12.145, 5.74], [10.023, 3.766, 10.169], [10.912, 11.518, 11.027], [9.388, 7.663, 1.086], [12.647, 1.179, 5.331], [1.749, 7.35, 0.339], [5.336, 9.867, 10.058], [11.139, 13.713, 8.57], [8.375, 13.386, 8.137], [6.161, 12.999, 4.282], [2.267, 1.653, 12.595], [12.779, 12.384, 2.848], [12.79, 9.381, 5.686], [8.856, 0.695, 11.933], [0.307, 12.699, 0.272], [1.204, 13.804, 8.546], [7.788, 6.351, 5.229], [2.628, 4.048, 3.267], [4.013, 9.55, 12.563], [3.041, 11.92, 1.887], [13.459, 6.366, 2.15], [4.821, 1.841, 7.274], [13.622, 2.325, 1.897], [1.382, 3.857, 5.733], [6.014, 9.772, 6.807], [6.722, 5.365, 8.591], [0.338, 10.038, 10.962], [1.652, 12.463, 11.256], [9.137, 10.008, 7.594], [6.692, 5.149, 12.462]]}}, "run_times": ["a learned potential's quench at 0.5 K/ps in LAMMPS, 4 melts to a run, 4 runs (400 atoms): 5,866 to 5,927 s each on 4 vCPUs (AMD EPYC).", "a learned potential's quench of 6 small cells in LAMMPS (80 atoms): 299 s on 4 vCPUs (AMD EPYC).", "r²SCAN-D3 relaxation, 6 runs (80 atoms): 331 to 636 s each on 16 vCPUs (AMD EPYC).", "r²SCAN-D3 single point, 6 runs (80 atoms): 13 to 20 s each on 16 vCPUs (AMD EPYC).", "HSE06 single point, 6 runs (80 atoms): 42 to 78 s each on 16 vCPUs (AMD EPYC)."]}